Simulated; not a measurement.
{"formula": "TlAgBeBr4", "space_group": "P2_1/m", "property": "relaxed structure and formation energy", "method": {"name": "r²SCAN+rVV10", "program": "our DFT code"}, "notes": ["The values with spin–orbit coupling rest on a further run, with no atom moved. All the others leave it out. In our tests on six compounds, our DFT code and VASP differed by 0.01 eV per atom on average in the coupling's effect on the formation energy.", "The hull is built from a list of measured and predicted phases of these elements, in the same method. Most of those were relaxed by a learned potential and then loosely by DFT, which in a few left the potential's cell as it was.", "In our tests the cohesive energies of 22 transition metals missed by 0.4 eV per atom on average, and a compound carries its elements' errors in proportion.", "Without spin–orbit coupling, which lowers free atoms of Tl, Pb, Bi and Po, the cohesive energy is too high.", "A label such as Br1 counts that element's sites, in the structure's order.", "The formation energy is relative to hcp Tl, fcc Ag, hcp Be and solid Br₂.", "Our list of phases has no other structure of this formula, so none was compared.", "r²SCAN+rVV10 puts Cu's and Ag's filled d levels too high, so such a compound's gap is typically 1 to 2 eV too narrow, and can close.", "With spin–orbit coupling a gap in r²SCAN+rVV10 is usually too narrow, so it needn't be nearer the real one than the gap without."], "structure": {"cell": {"a": 6.37, "b": 7.126, "c": 8.75, "beta": 108}, "sites": [["Tl", "2e", 0.2471, 0.25, 0.069], ["Ag", "2e", 0.2131, 0.25, 0.5448], ["Be", "2e", 0.8008, 0.25, 0.6887], ["Br", "2e", 0.5713, 0.25, 0.4468], ["Br", "2e", 0.6364, 0.25, 0.8729], ["Br", "4f", 0.0238, 0.0059, 0.7237]], "relaxed_in": "r²SCAN+rVV10", "before_relaxation": {"source": "a calculated one from the Alexandria database", "space_group": "P2_1/m", "cell": {"a": 6.522, "b": 7.482, "c": 9.012, "beta": 106.14}, "sites": [["Tl", "2e", 0.2258, 0.25, 0.0605], ["Ag", "2e", 0.182, 0.25, 0.524], ["Be", "2e", 0.7959, 0.25, 0.6945], ["Br", "2e", 0.5639, 0.25, 0.4701], ["Br", "2e", 0.6706, 0.25, 0.8945], ["Br", "4f", 0.0197, 0.017, 0.7169]]}}, "values": {"formation_energy_eV_per_atom": -0.884, "energy_above_hull_meV_per_atom": 20, "cohesive_energy_eV_per_atom": 3.07, "band_gap_eV": 3.52, "gap_is_direct": false, "least_direct_gap_eV": 3.56, "density_g_per_cm3": 5.63, "volume_Å3_per_atom": 26.98, "magnetic_order": "none", "formation_energy_with_spin_orbit_eV_per_atom": -0.854, "band_gap_with_spin_orbit_eV": 3.27, "least_direct_gap_with_spin_orbit_eV": 3.32, "dimensions_of_bonding": 3, "is_polar": false, "nearest_neighbours_Å": {"Be–Br": 2.17, "Ag–Br": 2.67, "Tl–Br": 3.31}, "neighbours": {"Tl": "9 Br at 3.31 to 3.74 Å and 1 Be at 3.65 Å", "Ag": "6 Br at 2.67 to 3.28 Å and 1 Be at 3.24 Å [AgBr₆ trigonal prism; 3 more Br at 3.81 to 3.91 Å]", "Be": "4 Br (1 at 2.17, 1 at 2.18 and 2 at 2.21 Å) [BeBr₄ tetrahedron, angles 104 to 113°]", "Br1": "1 Be at 2.17 Å, 1 Ag at 2.67 Å and 1 Tl at 3.31 Å", "Br2": "1 Be at 2.18 Å, 1 Ag at 3.28 Å and 4 Tl (1 at 3.42, 2 at 3.64 and 1 at 3.74 Å)", "Br3": "1 Be at 2.21 Å, 2 Ag at 2.85 and 2.99 Å and 2 Tl at 3.39 and 3.40 Å"}, "lowest_mixture_of_other_formulas": [{"formula": "Tl2BeBr4", "space_group": "P2_1/m", "share_of_atoms": 0.5, "formation_energy_eV_per_atom": -1.071, "structure_is_by_analogy": true}, {"formula": "AgBr", "space_group": "Fm-3m", "share_of_atoms": 0.286, "formation_energy_eV_per_atom": -0.436, "structure_is_from": "the Materials Project"}, {"formula": "BeBr2", "space_group": "Ibam", "share_of_atoms": 0.214, "formation_energy_eV_per_atom": -1.137, "structure_is_from": "the Materials Project"}], "energy_above_that_mixture_meV_per_atom": 20}, "notes_on_the_results": {"notes": ["DFT reaches this structure both by itself and after a learned potential has taken the relaxation's first steps. No distortion of lower symmetry was looked for, except any that an order of spins or orbitals brings, so the crystal may be unstable against one.", "Through its 9 Br, Tl shares faces with 2 Tl, 2 Ag and 1 Be, edges with 2 Tl and 2 Be, and corners with 4 Tl, 7 Ag and 2 Be. Through its 6 Br, Ag shares faces with 2 Tl, edges with 2 Ag and 2 Be, and corners with 7 Tl and 2 Be. Through its 4 Br, Be shares a face with 1 Tl, edges with 2 Tl and 2 Ag, and corners with 2 Tl and 2 Ag.", "No moments survive from a start with parallel spins.", "The band gap is indirect, from the zone-boundary point k = (0.5, 0, 0) to a point near k = (0.07, 0, −0.35). The least direct gap lies at a point near k = (0.08, 0, −0.25). Here k is in the reciprocal axes of the conventional cell."], "on_the_method": {"known_error": "On compounds with a large volume per atom in our tests, it missed measured formation enthalpies by 0.06 eV per atom and volumes by 1.7% on average. Its competing phases and elements may have used any of our builds. Put on one zero, their energies agreed within 0.13 meV per atom in nine of ten, but about one magnetic run in fifty ended in another state."}}, "run_times": {"relaxation_and_ground_state": ["The learned potential PET-MAD, first guess at the structure, which DFT may not use (14 atoms): 11 s on 4 vCPUs (AMD EPYC).", "Our DFT code, r²SCAN+rVV10 single point, 3 runs (14 atoms): from 22 s to 23 s (both of those: 24 k-points, spin-polarised) on 4 vCPUs (Intel Xeon), summing to 67 s.", "Our DFT code, r²SCAN+rVV10 relaxation, 4 runs (14 atoms): from 10 s (18 k-points, 6 steps) to 16 s (120 k-points, 2 steps) on 16 vCPUs (Intel Xeon), summing to 52 s.", "Our DFT code, r²SCAN+rVV10 single point with band energies, 2 runs (14 atoms, 24 k-points): 14 s (bands at 86 k-points) and 14 s (bands at 58 k-points) on 16 vCPUs (Intel Xeon).", "Our DFT code, r²SCAN+rVV10 single point with band energies (14 atoms, 24 k-points, bands at 10 k-points): 27 s on 4 vCPUs (Intel Xeon).", "Our DFT code, r²SCAN+rVV10+SOC single point with band energies, 2 runs (14 atoms, 3×3×3 k-mesh): 17 s (with a search for the band edges over many further k-points) and 19 s (bands at 15 k-points) on 16 vCPUs (Intel Xeon).", "Together these used 38 vCPU-minutes."]}}